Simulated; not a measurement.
{"formula": "Sr2CaF7", "space_group": "C2/m", "property": "electronic permittivity and Born charges", "method": {"name": "HSE06 perturbation theory, with the ions held, on the structure from r²SCAN, in its magnetic order", "program": "dft", "known_error": "In our tests of HSE06 on 15 magnetic insulators, beside four in which it gave no value or didn't finish, the electronic permittivity was typically 6% from the measured one, and no crystal's mean error was much over 10%, except in two compounds of Eu, whose values were 20 and 51% too high."}, "notes": ["The indices and the reflectance, at normal incidence, hold well below the gap and above the vibrations, and the polarisability is by Clausius and Mossotti's relation. A single permittivity is a mean over directions, and the single index and the reflectance follow from the mean electronic permittivity. The principal indices are listed lowest first, and the birefringence is their spread.", "Tensors have x along a and y in the plane of a and b, and a Born tensor is that of the atom at its site's listed position, with a row for each direction of the field. An element's sites are numbered in the structure's order.", "The structure's stability wasn't tested in HSE06.", "The remaining notes are on the crystal's structure and ground state.", "Where the moments lie on non-metals, the gap in r²SCAN can be far narrower than a hybrid functional's.", "r²SCAN can choose the wrong magnetic order, or give one to a crystal that really has none."], "caution": "Some of these results are doubtful; see the notes after them.", "values": {"electronic_permittivity": 2.74, "refractive_index": 1.65, "principal_refractive_indices": [1.467, 1.603, 1.867], "birefringence": 0.401, "reflectance_below_the_gap": 0.061, "electronic_polarisability_Å3_per_formula_unit": 12.3, "electronic_permittivity_tensor": [[2.38, 0, 0.21], [0, 3.49, 0], [0.21, 0, 2.34]], "born_charges_e": [{"site": "Sr", "mean": 2.44, "tensor": [[2.49, 0, -0.06], [0, 2.49, 0], [0.02, 0, 2.34]]}, {"site": "Ca", "mean": 2.42, "tensor": [[2.3, 0, 0.25], [0, 2.3, 0], [0, 0, 2.66]]}, {"site": "F1", "mean": 0.5, "tensor": [[0.02, 0, 0.4], [0, 1.42, 0], [0.33, 0, 0.05]]}, {"site": "F2", "mean": -1.25, "tensor": [[-1.18, 0, -0.11], [0, -1.22, 0], [-0.01, 0, -1.35]]}, {"site": "F3", "mean": -1.21, "tensor": [[-1.15, 0, -0.11], [0, -1.16, 0], [0, 0, -1.32]]}, {"site": "F4", "mean": -1.44, "tensor": [[-1.31, 0, -0.05], [0, -1.96, 0], [-0.17, 0, -1.03]]}]}, "structure": {"cell": {"a": 7.019, "b": 4.021, "c": 9.998, "beta": 92.13}, "sites": [["Sr", "4i", 0.3182, 0, 0.6769], ["Ca", "2a", 0, 0, 0], ["F", "2c", 0, 0, 0.5], ["F", "4i", 0.0111, 0, 0.2298], ["F", "4i", 0.3297, 0, 0.927], ["F", "4i", 0.3533, 0, 0.4076]], "relaxed_in": "r²SCAN", "starting_structure": "a calculated one from the Alexandria database"}, "ground_state": {"method": "r²SCAN", "program": "dft", "energy_above_hull_meV_per_atom": 65, "magnetic_order": "ferromagnetic", "kind_of_order_is_decided_in_this_method": false}, "notes_on_the_results": {"notes": ["Where the gap without exact exchange is narrow or closed, as it is here, HSE06's electronic permittivity can be far off.", "The remaining notes are on the crystal's structure and ground state.", "The crystal's relaxation began in space group R-3m with 10 atoms in the primitive cell, and didn't keep that symmetry.", "The magnetic order is undecided, since the lowest states are too close to rank with confidence."]}, "run_times": {"this_property": ["HSE06 single point (10 atoms, 60 k-points, spin-polarised): 23 s on 16 vCPUs (Intel Xeon).", "HSE06 DFPT permittivity and Born charges with their ground state (10 atoms, 60 k-points, spin-polarised): 2.4 h on 32 vCPUs (Intel Xeon).", "Together these used 78 vCPU-hours."]}}